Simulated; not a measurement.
{"formula": "FeCr2V3(PO4)6", "space_group": "P1", "property": "magnetic ground state among collinear orders", "method": {"name": "r²SCAN+U (U = 2.5 eV on Fe, 1 eV on Cr and 1 eV on V)", "program": "dft", "known_error": "On oxides and halides with a U in our tests, it told rightly whether a magnet has a net moment or is an antiferromagnet in 158 of 184, missed measured ordered moments by 0.3 μB on average, and gave an order to 10 of 11 that really have none. Its competing phases and elements may have used any of our builds. Put on one zero, their energies agreed within 0.13 meV per atom in nine of ten, but about one magnetic run in fifty ended in another state."}, "notes": ["The moments are spins alone, and a site's is that within a sphere whose radius is about 0.4 of its atom's shortest bond.", "A label such as Cr1 counts that element's sites, in the structure's order.", "In our tests on oxides, the gap in r²SCAN with a U missed measured ones by 0.5 eV on average, and was about as often too wide as too narrow.", "With a U, an order of the d orbitals can distort a crystal far more than it really does."], "caution": "Some of these results are doubtful; see the notes after them.", "structure": {"cell": {"a": 8.28, "b": 8.291, "c": 8.34, "alpha": 61.88, "beta": 62, "gamma": 62.04}, "sites": [["Fe", "1a", 0, 0, 0], ["Cr", "1a", 0.1467, 0.1449, 0.1445], ["Cr", "1a", 0.6467, 0.6458, 0.6468], ["V", "1a", 0.2877, 0.2892, 0.2865], ["V", "1a", 0.5024, 0.5043, 0.5065], ["V", "1a", 0.7906, 0.7849, 0.7871], ["P", "1a", 0.1006, 0.6925, 0.3943], ["P", "1a", 0.1935, 0.5987, 0.8963], ["P", "1a", 0.3961, 0.0999, 0.6944], ["P", "1a", 0.5996, 0.8952, 0.1936], ["P", "1a", 0.6939, 0.3939, 0.101], ["P", "1a", 0.8965, 0.1919, 0.5988], ["O", "1a", 0.0403, 0.6438, 0.8183], ["O", "1a", 0.0504, 0.2084, 0.3941], ["O", "1a", 0.0869, 0.8972, 0.2414], ["O", "1a", 0.1432, 0.5385, 0.3189], ["O", "1a", 0.1509, 0.7516, 0.9726], ["O", "1a", 0.2064, 0.3933, 0.048], ["O", "1a", 0.2427, 0.0834, 0.8994], ["O", "1a", 0.2537, 0.6484, 0.472], ["O", "1a", 0.3235, 0.1426, 0.54], ["O", "1a", 0.3936, 0.0488, 0.2099], ["O", "1a", 0.3989, 0.5848, 0.7443], ["O", "1a", 0.4712, 0.2537, 0.6554], ["O", "1a", 0.5383, 0.3224, 0.1375], ["O", "1a", 0.551, 0.8934, 0.7101], ["O", "1a", 0.5833, 0.7407, 0.3993], ["O", "1a", 0.6447, 0.822, 0.0392], ["O", "1a", 0.6507, 0.4679, 0.2542], ["O", "1a", 0.7104, 0.5488, 0.8946], ["O", "1a", 0.7427, 0.3972, 0.5845], ["O", "1a", 0.7524, 0.9705, 0.1565], ["O", "1a", 0.8236, 0.0365, 0.6393], ["O", "1a", 0.8953, 0.7057, 0.5476], ["O", "1a", 0.8998, 0.2405, 0.0835], ["O", "1a", 0.9717, 0.1492, 0.7525]], "relaxed_in": "r²SCAN+U (U = 2.5 eV on Fe, 1 eV on Cr and 1 eV on V)", "starting_structure": "a calculated one from the Materials Project"}, "values": {"magnetic_order": "ferrimagnetic", "kind_of_order_is_decided_in_this_method": false, "net_moment_μB_per_formula_unit": 3.0, "magnetisation_T": 0.083, "site_moments_μB": {"Fe": 3.97, "Cr1": -2.51, "Cr2": 2.5, "V1": 1.48, "V2": -1.48, "V3": -1.47, "O24": 0.09, "O20": 0.09, "O5": 0.09, "O3": 0.05, "O7": 0.05, "O23": 0.05}, "list_of_orders": [{"order": "spins opposed in all of the Cr2–V3 pairs at 2.87 Å, all of the Cr1–Fe pairs at 2.93 Å, all of the V1–V2 pairs at 4.33 Å, all of the Cr1–V2 pairs at 4.93 Å and none of the Cr1–V3 pairs at 4.93 Å", "energy_meV_per_magnetic_atom": -15.4}, {"order": "the ground state's order (spins opposed in all of the Cr2–V3 pairs at 2.87 Å, all of the Cr1–Fe pairs at 2.93 Å, all of the V1–V2 pairs at 4.33 Å, none of the Cr1–V2 pairs at 4.93 Å and none of the Cr1–V3 pairs at 4.93 Å)", "energy_meV_per_magnetic_atom": -15.3}, {"order": "spins opposed in all of the Cr2–V3 pairs at 2.87 Å, all of the Cr1–Fe pairs at 2.93 Å, none of the V1–V2 pairs at 4.33 Å, none of the Cr1–V2 pairs at 4.93 Å and none of the Cr1–V3 pairs at 4.93 Å", "energy_meV_per_magnetic_atom": -14.4}, {"order": "Fe and Cr opposed to V (spins opposed in all of the Cr2–V3 pairs at 2.87 Å, none of the Cr1–Fe pairs at 2.93 Å, none of the V1–V2 pairs at 4.33 Å, all of the Cr1–V2 pairs at 4.93 Å and all of the Cr1–V3 pairs at 4.93 Å)", "energy_meV_per_magnetic_atom": -12.4}, {"order": "Cr opposed to Fe and V (spins opposed in all of the Cr2–V3 pairs at 2.87 Å, all of the Cr1–Fe pairs at 2.93 Å, none of the V1–V2 pairs at 4.33 Å, all of the Cr1–V2 pairs at 4.93 Å and all of the Cr1–V3 pairs at 4.93 Å)", "energy_meV_per_magnetic_atom": -9.0}, {"order": "Cr and V opposed to Fe (spins opposed in none of the Cr2–V3 pairs at 2.87 Å, all of the Cr1–Fe pairs at 2.93 Å, none of the V1–V2 pairs at 4.33 Å, none of the Cr1–V2 pairs at 4.93 Å and none of the Cr1–V3 pairs at 4.93 Å)", "energy_meV_per_magnetic_atom": -5.5}, {"order": "parallel spins", "energy_meV_per_magnetic_atom": 0}]}, "ground_state": {"method": "r²SCAN+U", "program": "dft", "energy_above_hull_meV_per_atom": 56}, "notes_on_the_results": {"notes": ["By their coarse meshes of k-points, the list's energies can be several meV off.", "The crystal's structure is within 0.1 Å of space group R3.", "The crystal's relaxation began in space group R3 with 36 atoms in the primitive cell, and didn't keep that symmetry.", "The magnetic order is undecided, since the lowest states are too close to rank with confidence. One of them has opposed spins and no net moment, and the values are for another. Spins are opposed in all of the Cr2–V3 pairs at 2.83 Å and in all of the Cr2–V2 pairs at 2.84 Å.", "This is the lowest state found from 48 collinear starts. The list's distances and energies, per Fe or Cr or V atom, are from rougher runs with fewer k-points, on the structure relaxed from parallel spins. With the two compared states relaxed and with the full k-points, this state lies 19.2 meV per Fe or Cr or V atom below parallel spins. The list leaves out further states, from −14.2 up.", "The electrons with a U may settle in several states, and this is the lowest that a search found in this cell. The orbitals with a U have less symmetry than the starting structure, and the atoms were free to follow. A run that starts from free atoms' orbitals, with high parallel spins, ends instead in a metal. That lies 25 meV per atom above the lowest state that a search of the orbitals finds, with both on a starting guess that a learned potential had relaxed and DFT hadn't."]}}